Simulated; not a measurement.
{"what": "Modifying a surface, as before an etch: added Br, on bare Mo(110)", "coverage": "6 Br atoms in the cell, which is 7.2 per nm², or 1/2 for each (1×1) cell of the unreconstructed face", "series": "The coverage changes, through 1, 3, 4, 6, 9 and 12 in the cell.", "method": "Plane-wave PAW DFT in our DFT code, with a smooth cutoff centred on 570 eV, a shifted 4×4 mesh, a dipole correction, and Gaussian smearing of 0.2 eV, extrapolated to zero. Slabs and gases were relaxed in r²SCAN+rVV10. RPBE and rev-vdW-DF2 are single points on the r²SCAN+rVV10 structures and lattice, and of those only rev-vdW-DF2 has dispersion. The cell keeps the untreated lattice, so a modified layer can be strained. Energies have no zero-point, thermal or spin–orbit terms, and none is a barrier. Each slab's energy had a search for lower electronic states, spin-polarised ones included. Each gas is the lowest of a few shapes, in each functional's own lowest spin, which needn't be the measured ground state.", "starting_surface": "Mo₆₀, over 83.9 Å². The slab was cut from the bulk crystal, with 5 atomic layers. The lowest 2 are held at the bulk's places.", "search": "Basin hopping with short anneals, on the learned potentials PET-MAD-XS and PET-MAD-S (1.6), which have no spin, tried 11,353 structures, with the added atoms on the surface, in its bonds and beneath it. The lowest structures with other added elements were also tried here, first on a learned potential. The surface's own atoms could move, but none was added or lost. A structure didn't count if a molecule had come off, if two like added atoms had bonded, if one lay among the held atoms, or if it stood over 6 Å above the starting top. DFT calculated 11 of them and relaxed 2, with PET-MAD-S choosing the optimiser's steps. DFT ranked them without spin, apart from the few that had a search for lower states. The lowest in this cell needn't be the real surface's form, nor one that it can reach.", "known_errors": "This kind's check against measurements passed for structures, and missed for energies and levels. In r²SCAN+rVV10, 25 bond lengths of adatoms on metals, Si and Ge were off by a mean 1.3% (0.03 Å), and the commonest site was right in all 30 layers, though for I on Ni(100) the lowest structure was a rebuilt one, and not the measured overlayer. It overbound H, O, Cl and I on metals by a mean 12% of the bond to the free atom (0.41 eV in 14 cases, against a mark of 8%), and by 28% in the four with a halogen. On those 14, rev-vdW-DF2 erred by 12% and RPBE by 5%. They take the lowest calculated coverage, which can be below the measured one. In r²SCAN+rVV10, eight changes of a work function, ionisation energy or electron affinity were off by a mean 38% (0.51 eV, against a mark of 25%), and 11 of 12 measured signs were right. The largest error was 87% (2.6 eV), for O on diamond, where the search found a rebuilt layer that the real surface needn't have. Against nine measured enthalpies of reactions among main-group gases, the bare electronic energies were off by a mean 2% (0.16 eV) in r²SCAN+rVV10, 8% in RPBE, 5% in rev-vdW-DF2 and 2% in HSE06. Against four of tungsten's fluorides, which also lack spin–orbit coupling, r²SCAN+rVV10 overbound by a mean 7% (0.9 eV). Removal energies haven't been checked against measurements, and aren't etch rates. They can jump by several eV between coverages, with how well the hole heals. Of about 1,600 whose remaining atoms another calculation also reached, a fifth were over 10% lower with the rest in its lowest known form. RPBE's removal energies can be far below the others'. In one test each on Si, TiN and HfO₂, relaxing the slabs in RPBE at its own volume raised them by 1, 5 and 19% (up to 0.65 eV), which closed under a fifth of that difference. A second search, twice as hard and from another seed, ended over 0.05 eV a cell above or below the first in 3 of 78 plain overlayers, and in 33 of 76 rebuilt layers. Those 33 differed by a median 3% of the mean reaction energy (0.04 eV), and four by over 10%. On the same structures and one k-point, VASP differed from our DFT code by a mean 0.7% in both 173 reaction energies (0.01 eV) and 100 removal energies (0.03 eV). We relaxed two coverages of F on this face again in r²SCAN+rVV10, on a slab with two more free layers. That moved their mean energies from F₂ by under 1%, and their changes of the work function by at most 0.07 eV (3%).", "lowest_structure_in_r²SCAN+rVV10": "The added atoms lie on the surface, and break none of its back bonds.", "reaction_energies_eV (negative is downhill)": [{"reaction": "1/2 Br₂(g) → Br(surface)", "mean_from_the_starting_surface": {"r²SCAN+rVV10": -2.88, "RPBE": -2.07, "rev-vdW-DF2": -2.63}, "methods_on_its_sign": "they agree", "mean_from_4_to_6_in_the_cell": {"r²SCAN+rVV10": -2.48, "RPBE": -1.59, "rev-vdW-DF2": -2.24}}, {"reaction": "Br(g) → Br(surface)", "mean_from_the_starting_surface": {"r²SCAN+rVV10": -4.04, "RPBE": -3.19, "rev-vdW-DF2": -3.87}, "methods_on_its_sign": "they agree"}, {"reaction": "HBr(g) → Br(surface) + 1/2 H₂(g)", "mean_from_the_starting_surface": {"r²SCAN+rVV10": -2.35, "RPBE": -1.6, "rev-vdW-DF2": -2.19}, "methods_on_its_sign": "they agree"}], "taking_off_an_atom": {"about": "The energy to take one atom of the surface into the gas, alone or with ligands from within 5 Å. PET-MAD-S ranked up to 12 unlike atoms that have enough within that reach, mostly with only their own and the nearest others, and DFT relaxed what the easiest of those left behind. That had no further search, so each value is an upper bound on its reaction's energy in this cell. A lone atom was taken from a modified site. Bonds and moves are net changes, since a like atom can drop into the hole. Only these products were tried.", "from_this_surface": [{"leaves_as": "Mo(g)", "its_unpaired_electrons_in_r²SCAN+rVV10": 6, "energy_eV": {"r²SCAN+rVV10": 7.02, "RPBE": 6.45, "rev-vdW-DF2": 7.72}, "methods_on_the_sign": "they agree", "bonds_cut": {"Mo–Mo": 6, "Mo–Br": 1}, "atoms_tried": 4, "largest_move_of_the_rest_Å": 0.72}, {"leaves_as": "MoBr₄(g)", "its_unpaired_electrons_in_r²SCAN+rVV10": 2, "energy_eV": {"r²SCAN+rVV10": 9.39, "RPBE": 6.18, "rev-vdW-DF2": 8.99}, "methods_on_the_sign": "they agree", "bonds_cut": {"Mo–Mo": 6, "Mo–Br": 11}, "its_ligands": "It had 1 of its 4 ligands, and took 3 from other atoms.", "atoms_tried": 4, "largest_move_of_the_rest_Å": 0.28}, {"leaves_as": "MoBr₅(g)", "its_unpaired_electrons_in_r²SCAN+rVV10": 1, "energy_eV": {"r²SCAN+rVV10": 11.98, "RPBE": 8.23, "rev-vdW-DF2": 11.15}, "methods_on_the_sign": "they agree", "bonds_cut": {"Mo–Mo": 6, "Mo–Br": 14}, "its_ligands": "It had 1 of its 5 ligands, and took 4 from other atoms.", "atoms_tried": 2, "largest_move_of_the_rest_Å": 0.38, "with_the_rest_in_its_lowest_known_form": {"about": "Another calculation reached a lower structure of the remaining atoms, by taking Mo off the surface with added Br (1 in the cell). Getting there from this one may take several hops, which weren't calculated.", "energy_eV": {"r²SCAN+rVV10": 11.59, "RPBE": 7.91, "rev-vdW-DF2": 10.81}}}], "from_the_starting_surface": [{"leaves_as": "Mo(g)", "its_unpaired_electrons_in_r²SCAN+rVV10": 6, "energy_eV": {"r²SCAN+rVV10": 7.62, "RPBE": 7.07, "rev-vdW-DF2": 8.24}, "methods_on_the_sign": "they agree", "bonds_cut": {"Mo–Mo": 6}, "atoms_tried": 1, "largest_move_of_the_rest_Å": 0.08}]}, "the_modified_layer": {"about": "All in r²SCAN+rVV10, as means over each group. For the surface's own atoms, two numbers are the values before and after the modification. Bonds are judged by distance. A back bond joins two of the starting surface's atoms, other than H and terminal groups, and counts as broken once it's 25% longer or another atom has gone into it. ICOHP (more negative for a stronger covalent bond, and not a bond energy) and the bond order ICOBI come from our DFT code's own, still provisional projection, and compare only between bonds of the same elements. Bader's charges are left out where their basins are in doubt. Löwdin's depend on the projection, and show only trends.", "added_atoms": [{"atoms": "6 Br, bonded to 3 Mo", "height_over_those_Å": 2.11, "Bader_charge_e": -0.53, "Löwdin_charge_e": -0.19, "Br–Mo": {"length_Å": 2.703, "range_Å": [2.58, 2.83], "ICOHP_eV": -1.85, "ICOBI": 0.29}}], "lowest_and_highest_added_atom_over_the_starting_top_Å": [2.17, 2.17], "mean_distance_to_the_nearest_like_added_atom_Å": {"Br": 3.46}, "the_surface's_atoms": [{"atoms": "6 Mo, bonded to 1 Br of the added atoms", "rise_Å": -0.04, "Bader_charge_e": [-0.07, 0.16], "change_of_Löwdin_charge_e": 0.09, "back_bonds_an_atom": {"before": 6.0, "kept": 6.0}, "kept_back_bonds": {"to": "Mo", "length_Å": [2.695, 2.686], "ICOHP_eV": [-2.27, -2.22], "ICOBI": [0.627, 0.593]}}, {"atoms": "6 Mo, bonded to 2 Br of the added atoms", "rise_Å": 0.12, "Bader_charge_e": [-0.07, 0.24], "change_of_Löwdin_charge_e": 0.13, "back_bonds_an_atom": {"before": 6.0, "kept": 6.0}, "kept_back_bonds": {"to": "Mo", "length_Å": [2.695, 2.735], "ICOHP_eV": [-2.27, -2.04], "ICOBI": [0.627, 0.549]}}], "broken_back_bonds_in_the_cell": 0}, "levels_eV": {"work_function_before_and_after": {"r²SCAN+rVV10": [4.66, 4.35], "RPBE": [4.38, 4.12], "rev-vdW-DF2": [4.78, 4.43]}, "its_change": {"r²SCAN+rVV10": -0.31, "RPBE": -0.26, "rev-vdW-DF2": -0.34}}, "other_structures": {"others_that_r²SCAN+rVV10_relaxed_to_within_0.01_to_0.2_eV_a_cell": 0}, "structure": {"about": "Relaxed in r²SCAN+rVV10, in Cartesian Å, and without its 36 deepest atoms.", "cell": [[10.428, 0.0, 0.0], [-3.792, 8.044, 0.0], [0.0, 0.0, 28.0]], "added": ["Br 3.36 7.61 12.98", "Br 5.26 3.59 12.98", "Br 1.45 4.61 12.97", "Br 3.34 0.59 12.97", "Br 6.89 7.18 12.97", "Br 8.79 3.16 12.97"], "others": ["Mo 1.40 0.72 10.92", "Mo -0.50 4.74 10.92", "Mo 7.08 3.35 10.92", "Mo 5.18 7.38 10.92", "Mo 2.38 6.06 10.91", "Mo 4.28 2.03 10.91", "Mo 0.02 7.33 10.77", "Mo 1.92 3.30 10.77", "Mo -0.92 1.97 10.77", "Mo -2.82 5.99 10.77", "Mo 6.61 0.73 10.74", "Mo 4.71 4.76 10.74", "Mo -1.42 6.70 8.71", "Mo 0.47 2.68 8.71", "Mo 8.06 1.35 8.68", "Mo 6.16 5.37 8.68", "Mo 5.21 0.00 8.68", "Mo 3.31 4.03 8.68", "Mo 6.64 8.04 8.68", "Mo 8.54 4.01 8.68", "Mo 2.85 1.33 8.68", "Mo 0.95 5.35 8.68", "Mo 5.67 2.71 8.64", "Mo 3.78 6.73 8.64"]}, "run_times": ["r²SCAN+rVV10 relaxation of the starting surface in our DFT code, with other functionals' single points (60 atoms): 2,404 s on 16 vCPUs (AMD EPYC).", "r²SCAN+rVV10 relaxations of a gas in our DFT code, with other functionals' single points, 7 runs (1 to 6 atoms): 29 to 1,034 s each on 8 vCPUs (AMD EPYC).", "relaxations with the treatment undone, on the learned potential PET-MAD-S (1.6): 32 s on 32 vCPUs (AMD EPYC 9755).", "r²SCAN+rVV10 relaxations of the surfaces that products leave behind, in our DFT code, with other functionals' single points, 2 runs (59 to 60 atoms): 1,392 to 5,728 s each on 32 vCPUs (AMD EPYC, Intel Xeon).", "basin hopping on the learned potentials PET-MAD-XS and PET-MAD-S (1.6), 2 runs (66 atoms): 579 to 944 s each on 16 vCPUs (AMD EPYC).", "r²SCAN+rVV10 relaxations of a coverage's candidates in our DFT code, with other functionals' single points (66 atoms): 2,043 s on 32 vCPUs (AMD EPYC).", "relaxations with a learned potential, and not DFT (66 atoms): 1 s on one shared H100."]}